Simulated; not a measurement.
{"formula": "ZnInGaSe3S", "space_group": "P1", "property": "dielectric response", "method": {"name": "r²SCAN perturbation theory for the field, and r²SCAN+rVV10 finite displacements for the vibrations, at 0 K", "program": "dft", "known_error": "In our tests against measurements, in r²SCAN, electronic permittivities of main-group and closed-shell compounds were typically 4% too high (65 crystals), and static ones under 20 were 4% off (85, mostly measured at room temperature)."}, "notes": ["The indices and the reflectance, at normal incidence, hold well below the gap and above the vibrations, and the polarisability is by Clausius and Mossotti's relation. A single permittivity is a mean over directions, and the single index and the reflectance follow from the mean electronic permittivity. The principal indices are listed lowest first, and the birefringence is their spread.", "Tensors have x along a and y in the plane of a and b, and a Born tensor is that of the atom at its site's listed position, with a row for each direction of the field. An element's sites are numbered in the structure's order.", "The listed frequencies are harmonic, at Γ and transverse, with each degenerate set given once. Stability away from Γ wasn't calculated.", "The static permittivity is for a cell that keeps its shape, so it leaves out any part from a piezoelectric strain.", "The remaining notes are on the crystal's structure and ground state.", "The gap in r²SCAN+rVV10 is typically 20 to 30% too narrow, by our tests."], "structure": {"cell": {"a": 5.647, "b": 5.648, "c": 6.715, "alpha": 65.14, "beta": 65.15, "gamma": 89.31}, "sites": [["Zn", "1a", 0, 0, 0], ["In", "1a", 0.5076, 0.4884, 0.004], ["Ga", "1a", 0.7571, 0.2443, 0.5103], ["Se", "1a", 0.1151, 0.0817, 0.2824], ["Se", "1a", 0.3762, 0.8862, 0.725], ["Se", "1a", 0.6166, 0.6255, 0.2828], ["S", "1a", 0.8935, 0.3619, 0.739]], "relaxed_in": "r²SCAN+rVV10", "starting_structure": "a calculated one from the Open Quantum Materials Database"}, "values": {"static_permittivity": 9.67, "electronic_permittivity": 6.41, "ionic_permittivity": 3.25, "refractive_index": 2.53, "principal_refractive_indices": [2.52, 2.528, 2.551], "birefringence": 0.031, "reflectance_below_the_gap": 0.188, "electronic_polarisability_Å3_per_formula_unit": 26.5, "static_permittivity_tensor": [[9.49, 0.2, -0.06], [0.2, 9.59, -0.14], [-0.06, -0.14, 9.91]], "electronic_permittivity_tensor": [[6.38, 0.04, 0.05], [0.04, 6.4, 0.03], [0.05, 0.03, 6.46]], "born_charges_e": [{"site": "Zn", "mean": 2.07, "tensor": [[2.16, -0.32, -0.02], [0.36, 2.1, 0.01], [-0.04, 0.04, 1.94]]}, {"site": "In", "mean": 2.85, "tensor": [[2.85, 0.52, 0.02], [-0.46, 2.92, -0.02], [0.04, -0.05, 2.77]]}, {"site": "Ga", "mean": 2.6, "tensor": [[2.42, -0.24, 0], [0.22, 2.43, 0], [-0.02, -0.04, 2.97]]}, {"site": "Se1", "mean": -1.81, "tensor": [[-1.86, -0.34, 0.49], [-0.39, -1.73, -0.37], [0.45, -0.38, -1.83]]}, {"site": "Se2", "mean": -1.78, "tensor": [[-1.68, 0.35, 0.38], [0.31, -1.83, 0.37], [0.49, 0.48, -1.83]]}, {"site": "Se3", "mean": -1.8, "tensor": [[-1.86, -0.34, -0.46], [-0.38, -1.72, 0.51], [-0.46, 0.49, -1.81]]}, {"site": "S", "mean": -2.14, "tensor": [[-2.03, 0.37, -0.41], [0.33, -2.18, -0.49], [-0.46, -0.54, -2.2]]}], "infrared_active_frequencies_cm-1": [74, 80, 82, 96, 102, 127, 159, 191, 195, 206, 209, 212, 224, 230, 248, 253, 312, 330], "permittivity_that_each_adds": [0.21, 0.2, 0.14, 0.01, 0.0, 0.2, 0.05, 0.16, 0.11, 0.1, 0.34, 0.47, 0.28, 0.2, 0.11, 0.2, 0.2, 0.25], "other_optical_frequencies_cm-1": [], "highest_polar_longitudinal_frequency_cm-1": 352}, "ground_state": {"method": "r²SCAN+rVV10", "program": "dft", "energy_above_hull_meV_per_atom": 12, "magnetic_order": "none"}, "notes_on_the_results": {"notes": ["Of the 3.25 that the ions add to the mean permittivity, 0.47 comes from the vibration at 212 cm⁻¹ (kinetic energy 62% Se and 29% In), 0.34 from that at 209 cm⁻¹ (72% Se and 15% In) and 0.28 from that at 224 cm⁻¹ (66% Se and 18% In). The lowest vibration that adds 0.1 or more is at 74 cm⁻¹ (53% Se, 26% In and 12% Zn), and adds 0.21. The polar vibrations' mean frequency, weighted by what each adds and taken over inverse squares, is 146 cm⁻¹.", "The lowest optical vibration's kinetic energy is 53% Se, 26% In and 12% Zn, and the highest one's 79% S and 19% Ga."]}, "run_times": {"this_property": ["r²SCAN+rVV10 finite-difference Γ-point phonons with their ground state (7 atoms, 100 k-points): 1.7 min on 16 vCPUs (AMD EPYC).", "r²SCAN DFPT permittivity and Born charges with their ground state (7 atoms, 100 k-points, further k-points of its own for the field's response): 54 s on 16 vCPUs (AMD EPYC).", "Together these used 42 vCPU-minutes."]}}